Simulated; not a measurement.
{"conductor": "RhSi (B20)", "space_group": "P2_13 (198)", "shape": "a free-standing (111) film whose faces are the two unlike sides of one cut, with the upper ending in Rh that, as cut, lies 0.81 Å above the next layer, of Si", "atoms_in_the_bare_cut's_repeat": "Rh16Si16", "nominal_thickness_nm_at_r²SCAN's_lattice": 1.08, "series": ["The (111) films of RhSi (B20) whose faces are the two unlike sides of one cut, with the upper ending in Rh that, as cut, lies 0.81 Å above the next layer, of Si", "Conductors' bare films of about 1.15 nm in thickness"], "about": "The ballistic conductance counts the channels that are open along the current, with the atoms at rest. It's the most that this perfect periodic structure could pass, with ideal contacts, and isn't a resistivity: a real line conducts far less once it's longer than a mean free path, and roughness can scatter its surface's states most.", "method": "Plane-wave PAW DFT in VASP, in r²SCAN, PBEsol, RPBE and PBEsol+SOC, at 450 eV, with the datasets Si and Rh_pv, about 15 Å of vacuum and no dipole correction. The structure is r²SCAN's, and in PBEsol and RPBE it's scaled evenly to that method's own bulk volume, without being relaxed again. PBEsol+SOC adds spin–orbit coupling to PBEsol's converged potential, without further self-consistency. The self-consistent run, which gives the work function, has a Gaussian smearing of 0.06 eV, and k-points that span 60 Å or more. In its fixed potential we took the bands and their slopes at 56 k-points in r²SCAN. Our own script then continued each level linearly across its cell of that mesh, found the chemical potential at 300 K, and averaged the number of open channels over the electrons' energies. The bulk's values are calculated likewise, along the same direction. The nominal thickness is that of a layer that holds the conductor's atoms at the bulk's mean volume for an atom. The excess energy is at 0 K, over as much of the bulk crystal as its atoms make. 1 fΩ m² is 10⁻¹⁵ Ω m², and one quantum is 77.5 µS.", "structure_found_by": "It's a flat cut through the crystal. It keeps r²SCAN's bulk lattice along its plane, in the shortest repeat. PBEsol relaxed all its atoms, both as cut and from a shaken start with no symmetry. The shaken one ended no lower, to within 9 meV, so r²SCAN then relaxed the other. Longer repeats and other packings weren't searched, so it needn't be the lowest form, and a real film might reconstruct or break up. r²SCAN's relaxation has 0.1 eV of smearing, and k-points that span 40 Å or more. With those it also tried a start with parallel moments and one with mixed signs. No moment of 0.1 μB stayed that lowers the cell by 3 meV, so the final runs start with no spin.", "tests": "Our sums gave free electrons' exact conductance within 1% in one, two and three dimensions, but they can miscount at a node or a small gap, usually upwards, unless the mesh there is very fine. Several metals' bulk conductances are within about 1% of those that a second code, our DFT code, gave by another method, and CoSi's and CuAl2's within 3%. A finer mesh moved most tested bulks' by at most about 1%. In seven films, of Cu, Ru, Mo, NiAl, MoP, CoSi and NbAs, a cutoff of 600 eV, 5 Å more vacuum, denser k-points or a finer mesh for the bands moved r²SCAN's conductance by at most 1.1%, its excess energy by 0.4% and its work function by 0.03 eV (0.7%). ", "lab_check": "The conductance hasn't been checked against measurements. The work functions missed our check, on 24 clean faces of ten elements, in films of 1.5 nm or more, against Derry, Kern and Worth's recommended values (as arXiv:1902.07811 quotes them). On average r²SCAN's were 0.28 eV (5.9%) off, PBEsol's 0.20 eV (4.2%) and RPBE's 0.41 eV (8.7%), mostly too low, where our mark was 5%. Their changes between faces were 38 to 43% off, against a mark of 35%, though about 89% had the right sign.", "results": {"r²SCAN": {"ballistic_conductance_along": {"[10-1]": {"in_quanta_of_2e2_over_h_per_nm_of_width": 2.92, "per_area_of_the_cross_section_per_fOhm_m2": 0.209, "the_bulk's_per_fOhm_m2": 0.0981, "over_the_bulk's": 2.13, "quanta_with_the_chemical_potential_shifted_by_eV": {"-0.2": 2.69, "-0.1": 3.18, "+0.1": 1.87, "+0.2": 0.792}}, "[1-21]": {"in_quanta_of_2e2_over_h_per_nm_of_width": 2.9, "per_area_of_the_cross_section_per_fOhm_m2": 0.208, "the_bulk's_per_fOhm_m2": 0.0988, "over_the_bulk's": 2.1, "quanta_with_the_chemical_potential_shifted_by_eV": {"-0.2": 2.72, "-0.1": 3.18, "+0.1": 1.89, "+0.2": 0.803}}}, "density_of_states_at_the_chemical_potential_per_eV_and_atom_of_the_conductor": 0.512, "the_bulk's_density_of_states": 0.126, "mean_of_the_two_faces'_work_functions_eV": 4.87, "excess_energy_eV_per_atom": 0.297, "excess_energy_per_nominal_surface_J_m2": 2.01}, "PBEsol": {"lengths_scaled_by": 0.9973, "ballistic_conductance_along": {"[10-1]": {"in_quanta_of_2e2_over_h_per_nm_of_width": 2.9, "per_area_of_the_cross_section_per_fOhm_m2": 0.208, "the_bulk's_per_fOhm_m2": 0.101, "over_the_bulk's": 2.07, "quanta_with_the_chemical_potential_shifted_by_eV": {"-0.2": 2.75, "-0.1": 3.31, "+0.1": 1.83, "+0.2": 1.24}}, "[1-21]": {"in_quanta_of_2e2_over_h_per_nm_of_width": 2.88, "per_area_of_the_cross_section_per_fOhm_m2": 0.207, "the_bulk's_per_fOhm_m2": 0.101, "over_the_bulk's": 2.04, "quanta_with_the_chemical_potential_shifted_by_eV": {"-0.2": 2.76, "-0.1": 3.3, "+0.1": 1.85, "+0.2": 1.24}}}, "density_of_states_at_the_chemical_potential_per_eV_and_atom_of_the_conductor": 0.541, "the_bulk's_density_of_states": 0.132, "mean_of_the_two_faces'_work_functions_eV": 4.9, "excess_energy_eV_per_atom": 0.325, "excess_energy_per_nominal_surface_J_m2": 2.2}, "RPBE": {"lengths_scaled_by": 1.0112, "ballistic_conductance_along": {"[10-1]": {"in_quanta_of_2e2_over_h_per_nm_of_width": 2.86, "per_area_of_the_cross_section_per_fOhm_m2": 0.203, "the_bulk's_per_fOhm_m2": 0.104, "over_the_bulk's": 1.95, "quanta_with_the_chemical_potential_shifted_by_eV": {"-0.2": 2.85, "-0.1": 3.14, "+0.1": 1.74, "+0.2": 1.15}}, "[1-21]": {"in_quanta_of_2e2_over_h_per_nm_of_width": 2.86, "per_area_of_the_cross_section_per_fOhm_m2": 0.202, "the_bulk's_per_fOhm_m2": 0.105, "over_the_bulk's": 1.94, "quanta_with_the_chemical_potential_shifted_by_eV": {"-0.2": 2.85, "-0.1": 3.14, "+0.1": 1.78, "+0.2": 1.14}}}, "density_of_states_at_the_chemical_potential_per_eV_and_atom_of_the_conductor": 0.551, "the_bulk's_density_of_states": 0.147, "mean_of_the_two_faces'_work_functions_eV": 4.69, "excess_energy_eV_per_atom": 0.25, "excess_energy_per_nominal_surface_J_m2": 1.65}, "PBEsol+SOC": {"lengths_scaled_by": 0.9973, "ballistic_conductance_along": {"[10-1]": {"in_quanta_of_2e2_over_h_per_nm_of_width": 2.84, "per_area_of_the_cross_section_per_fOhm_m2": 0.204, "the_bulk's_per_fOhm_m2": 0.099, "over_the_bulk's": 2.06, "quanta_with_the_chemical_potential_shifted_by_eV": {"-0.2": 2.76, "-0.1": 3.25, "+0.1": 1.81, "+0.2": 1.25}}, "[1-21]": {"in_quanta_of_2e2_over_h_per_nm_of_width": 2.82, "per_area_of_the_cross_section_per_fOhm_m2": 0.202, "the_bulk's_per_fOhm_m2": 0.0995, "over_the_bulk's": 2.03, "quanta_with_the_chemical_potential_shifted_by_eV": {"-0.2": 2.75, "-0.1": 3.24, "+0.1": 1.82, "+0.2": 1.25}}}, "density_of_states_at_the_chemical_potential_per_eV_and_atom_of_the_conductor": 0.537, "the_bulk's_density_of_states": 0.131}}, "agreement_on_the_conductance_per_area": {"[10-1]": {"range_across_methods_as_percent_of_their_mean": 3, "it_is": "above the bulk's in every method"}, "[1-21]": {"range_across_methods_as_percent_of_their_mean": 3, "it_is": "above the bulk's in every method"}}, "inside_the_film": {"about": "In r²SCAN. The shares of the conductance along [10-1] weigh each state by its projections on the atoms' spheres, which favour d orbitals.", "layers": 16, "spacings_of_the_top_layers_in_the_bulk_and_here_A": [[0.812, 0.655], [0.84, 0.791], [0.869, 0.882]], "percent_of_the_conductance_by_layer_from_the_top": [["Rh", 7.6], ["Si3", 3.4], ["Rh3", 15.7], ["Si", 0.7], ["Rh", 7.0], ["Si3", 2.3], ["Rh3", 16.6], ["Si", 0.5], ["Rh", 3.0], ["Si3", 2.0], ["Rh3", 13.4], ["Si", 0.7], ["Rh", 6.7], ["Si3", 2.6], ["Rh3", 16.3], ["Si", 1.6]]}, "structure_in_r²SCAN": {"repeat_A": [[6.6266, 0.0, 0.0], [3.3133, 5.7388, 0.0]], "currents'_directions": {"[10-1]": [1.0, 0.0, 0.0], "[1-21]": [0.0, -1.0, 0.0]}, "atoms_A": [["Si", 0.0, 0.0, 7.667], ["Rh", 5.649, 5.213, 8.443], ["Rh", 5.914, 2.285, 8.443], ["Rh", 8.317, 3.979, 8.443], ["Si", 4.402, 0.568, 9.09], ["Si", 3.934, 3.528, 9.09], ["Si", 1.604, 1.643, 9.09], ["Rh", 0.0, 0.0, 10.114], ["Si", 6.627, 3.826, 10.182], ["Rh", 2.304, 3.234, 11.069], ["Rh", 2.674, 0.379, 11.069], ["Rh", 4.962, 2.126, 11.069], ["Si", 4.37, 4.407, 11.909], ["Si", 7.251, 1.581, 11.909], ["Si", 8.258, 5.489, 11.909], ["Rh", 6.627, 3.826, 12.707], ["Si", 3.313, 1.913, 12.866], ["Rh", 5.648, 1.331, 13.77], ["Rh", 2.65, 4.226, 13.77], ["Rh", 1.642, 0.182, 13.77], ["Si", 7.653, 2.53, 14.642], ["Si", 7.236, 5.362, 14.642], ["Si", 4.992, 3.585, 14.642], ["Rh", 3.313, 1.913, 15.256], ["Si", 0.0, 0.0, 15.591], ["Rh", 5.685, 5.279, 16.474], ["Rh", 5.839, 2.284, 16.474], ["Rh", 8.356, 3.914, 16.474], ["Si", 4.438, 0.454, 17.265], ["Si", 4.015, 3.617, 17.265], ["Si", 1.487, 1.668, 17.265], ["Rh", 0.0, 0.0, 17.92]]}, "run_times": ["r²SCAN relaxation of a bulk crystal, in VASP, 2 runs (8 atoms): 53 to 181 s each on 16 vCPUs (AMD EPYC).", "r²SCAN bands of a bulk crystal, in VASP (8 atoms): 1,156 s on 32 vCPUs (Intel Xeon).", "PBEsol relaxation of a bulk crystal, in VASP, 2 runs (8 atoms): 17 to 56 s each on 16 vCPUs (AMD EPYC, Intel Xeon).", "PBEsol bands of a bulk crystal, in VASP (8 atoms): 539 s on 32 vCPUs (AMD EPYC).", "RPBE relaxation of a bulk crystal, in VASP, 2 runs (8 atoms): 51 to 68 s each on 16 vCPUs (AMD EPYC, Intel Xeon).", "RPBE bands of a bulk crystal, in VASP (8 atoms): 1,160 s on 32 vCPUs (Intel Xeon).", "PBEsol bands with spin–orbit coupling of a bulk crystal, in VASP (8 atoms): 4,425 s on 32 vCPUs (Intel Xeon).", "PBEsol relaxation of a film, in VASP, 2 runs (32 atoms): 1,077 to 1,802 s each on 32 vCPUs (AMD EPYC, Intel Xeon).", "r²SCAN relaxation of a film, in VASP (32 atoms): 1,569 s on 32 vCPUs (AMD EPYC).", "r²SCAN single point of a film, in VASP, 2 runs (32 atoms): 1,296 to 4,960 s each on 32 vCPUs (AMD EPYC).", "r²SCAN bands of a film, in VASP (32 atoms): 6,177 s on 32 vCPUs (Intel Xeon).", "r²SCAN single point of a bulk crystal, in VASP (8 atoms): 488 s on 16 vCPUs (AMD EPYC).", "PBEsol bands of a film, in VASP (32 atoms): 1,883 s on 32 vCPUs (AMD EPYC).", "PBEsol single point of a bulk crystal, in VASP (8 atoms): 172 s on 16 vCPUs (AMD EPYC).", "RPBE bands of a film, in VASP (32 atoms): 1,776 s on 32 vCPUs (AMD EPYC).", "RPBE single point of a bulk crystal, in VASP (8 atoms): 196 s on 16 vCPUs (AMD EPYC).", "PBEsol bands with spin–orbit coupling of a film, in VASP (32 atoms): 6,146 s on 32 vCPUs (AMD EPYC)."]}